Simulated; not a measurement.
{"formula": "Ba4Hf3S10", "space_group": "I4/mmm", "property": "Seebeck coefficient against doping and temperature", "of": {"carriers": "holes"}, "method": {"name": "Boltzmann equation at a constant relaxation time, on HSE06's bands with spin–orbit coupling, as our own script fitted them to its levels and r²SCAN's", "program": "The DFT code and BoltzTraP2 26.3.1", "known_error": "In our tests on 16 doped crystals with gaps under 1 eV in r²SCAN, it missed 66 measured coefficients by 20 μV/K in the median, and nine in ten by under 70. Our checks add no k-points between the lines that a note describes, so a value can occasionally be off by several times what they show, above all where many bands cross near an edge, as in a supercell."}, "notes": ["Each mass is that of one parabolic band with as many holes and the same conductivity or Seebeck coefficient.", "While one sign of carrier conducts, the coefficient depends on how the relaxation time changes with energy, and not on its length. The second set of values has scattering in proportion to the density of states, which in doped crystals missed measurements by more, nearly always falling short, and sometimes had the wrong sign.", "Doping only moves the Fermi level in the static crystal's bands, which is crude at 10²¹ per cm³. Phonon drag and polarons are left out, and whether the crystal can be so doped or so heated isn't calculated."], "caution": "Some of these results are doubtful; see the notes after them.", "structure": {"cell": {"a": 4.962, "c": 35.46}, "sites": [["Ba", "4e", 0, 0, 0.2999], ["Ba", "4e", 0, 0, 0.4322], ["Hf", "2a", 0, 0, 0], ["Hf", "4e", 0, 0, 0.1425], ["S", "4c", 0, 0.5, 0], ["S", "4e", 0, 0, 0.0703], ["S", "4e", 0, 0, 0.2125], ["S", "8g", 0, 0.5, 0.1389]], "relaxed_in": "r²SCAN+rVV10", "starting_structure": "a calculated one from the Materials Project"}, "values": {"net_doping_per_cm3": [1e+18, 1e+19, 1e+20, 1e+21], "seebeck_coefficient_microvolt_per_K": {"300 K": [636, 439, 254, 95], "600 K": [727, 529, 332, 141], "900 K": [761, 568, 370, 174]}, "seebeck_coefficient_with_scattering_by_density_of_states_microvolt_per_K": {"300 K": [545, 349, 173, 109], "600 K": [697, 499, 309, 149], "900 K": [701, 555, 359, 171]}, "seebeck_coefficient_by_axis_microvolt_per_K": {"a": {"300 K": [659, 462, 273, 100], "600 K": [738, 539, 342, 145], "900 K": [766, 574, 375, 177]}, "c": {"300 K": [550, 352, 164, 37], "600 K": [641, 443, 247, 65], "900 K": [693, 495, 298, 121]}}, "conductivity_over_relaxation_time_1e18_per_ohm_m_s": {"300 K": [0.018, 0.17, 1.6, 14], "600 K": [0.015, 0.15, 1.5, 14], "900 K": [0.015, 0.14, 1.4, 14]}, "conductivity_over_relaxation_time_by_axis_1e18_per_ohm_m_s": {"a": {"300 K": [0.021, 0.21, 2.0, 20], "600 K": [0.02, 0.2, 2.0, 20], "900 K": [0.02, 0.2, 2.0, 20]}, "c": {"300 K": [0.011, 0.11, 0.87, 3.0], "600 K": [0.0047, 0.047, 0.43, 2.4], "900 K": [0.0031, 0.031, 0.3, 2.0]}}, "undoped_seebeck_coefficient_microvolt_per_K": {"900 K": -605}, "undoped_seebeck_coefficient_with_scattering_by_density_of_states_microvolt_per_K": {"900 K": -820}, "undoped_seebeck_coefficient_by_axis_microvolt_per_K": {"a": {"900 K": -621}, "c": {"900 K": 873}}, "undoped_conductivity_over_relaxation_time_1e18_per_ohm_m_s": {"900 K": 0.0021}, "undoped_conductivity_over_relaxation_time_by_axis_1e18_per_ohm_m_s": {"a": {"900 K": 0.0031}, "c": {"900 K": 6.8e-05}}, "undoped_carriers_of_each_sign_per_cm3": {"900 K": 2e+16}, "fermi_level_below_the_valence_band_top_eV": {"300 K": [-0.12, -0.06, 0.0, 0.1], "600 K": [-0.31, -0.19, -0.07, 0.09], "900 K": [-0.51, -0.33, -0.15, 0.07]}, "conductivity_mass_in_electron_masses": {"300 K": [1.6, 1.6, 1.7, 2.0], "600 K": [1.9, 1.9, 1.9, 2.0], "900 K": [1.9, 1.9, 2.0, 2.0]}, "seebeck_mass_in_electron_masses": {"300 K": [3.0, 3.0, 3.3, 3.4], "600 K": [3.1, 3.1, 3.1, 2.8], "900 K": [2.8, 2.8, 2.7, 2.5]}, "highest_power_factor_over_relaxation_time_1e10_W_per_m_K2_s": {"300 K": 15, "600 K": 29, "900 K": 43}, "doping_at_that_power_factor_per_cm3": {"300 K": 5e+20, "600 K": 7e+20, "900 K": 1e+21}, "seebeck_coefficient_at_that_power_factor_microvolt_per_K": {"300 K": 145, "600 K": 169, "900 K": 174}, "gap_of_these_bands_eV": 1.43}, "ground_state": {"method": "r²SCAN+rVV10", "program": "dft", "energy_above_hull_meV_per_atom": 10, "magnetic_order": "none"}, "notes_on_the_results": {"notes": ["The bands are r²SCAN's, corrected by a fit to HSE06's own levels at 36 k-points. Near the edges the fit misses a point that is left out of it by about 6 meV, on average.", "The bands have a gap of 1.43 eV, against a gap of 0.96 eV in r²SCAN with spin–orbit coupling.", "The sums count the calculated bands' states within 1.2 eV of the band edges, with BoltzTraP2's limit on the Fermi function's argument (fd._FD_XMAX) set to 60. For the second set, our script finds the mean squared velocity at each energy in bins of 0.005 meV, on up to eight randomly shifted k-meshes.", "BoltzTraP2 interpolated the bands from 428 k-points that symmetry leaves distinct, and misses further points near the edges by about 1 meV. The crystal's lattice planes lie up to 17.7 Å apart, so each k-point near a band edge was put on a line of 16 across the zone, at right angles to those planes. As a check, the sums were repeated with lines of half as many, and with a Fourier series that is smoother from one line to the next, each time with other random shifts. That changes the given tables of Seebeck coefficients and conductivities by 2% or less, with a coefficient's size taken as at least 86 μV/K and at most 500.", "At 900 K and light doping, the undoped crystal's own electrons and holes shrink the second set's values. Those values then hang on the gap.", "The undoped values hang on the gap, and the coefficient above all on the assumption that electrons and holes have the same relaxation time. At 900 K they hold only for a perfect crystal, since a real one's defects can outnumber so few carriers. At 300 and 600 K so few carriers cross the gap that they aren't given.", "The values without an axis are for grains of all orientations side by side. It can conduct under 5% as well along c as it does at best, so the coefficient there is of little use, and a few carriers of the other sign can set it.", "The highest power factor is sought among the dopings of 10¹⁷ to 10²¹ per cm³ that give the coefficient the carriers' own sign, and leave the Fermi level within 0.5 eV of the gap. At 900 K it is still rising at one of those limits.", "The remaining notes are on the crystal's structure and ground state.", "At its size, the gap in r²SCAN+rVV10 is typically 20 to 40% too narrow, by our tests, and can be under half the real one."]}, "run_times": {"this_property": ["r²SCAN single point, 2 runs (17 atoms): 6 s (25 k-points) and 17 s (128 k-points) on 4 vCPUs (Intel Xeon 6975P-C).", "r²SCAN single point with band energies (17 atoms, 49 k-points, bands at 44 k-points): 47 s on 4 vCPUs (Intel Xeon Platinum 8488C).", "r²SCAN single point with band energies (17 atoms, 49 k-points, bands at 7 k-points): 5 s on 16 vCPUs (AMD EPYC).", "r²SCAN+SOC single point with band energies, 10 runs (17 atoms, 49 k-points): from 17 s (bands at 7 k-points) to 4.2 min (bands at 77 k-points) on 16 vCPUs, summing to 18 min.", "Gaussian-process model of a hybrid's correction to the bands, 3 runs: 1 s each on 4 vCPUs (AMD EPYC), summing to 3 s.", "HSE06+SOC single point with band energies, 5 runs (17 atoms, 25 k-points, bands at 6 k-points, light settings): 3.9 to 4.4 min each on 16 vCPUs (AMD EPYC), summing to 21 min.", "BoltzTraP2, band interpolation and Boltzmann transport, 3 runs (17 atoms, 14 bands): from 8 s (233 irreducible k-points) to 21 s (428 irreducible k-points) on 4 vCPUs (AMD EPYC), summing to 47 s.", "Together these used 10 vCPU-hours."]}}